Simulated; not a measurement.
{"material": "amorphous Si₆₆Zr₂₃Zn₁₁ oxide", "family": "silicate glasses and oxynitrides", "design": {"base": "Si", "second": "Zn", "second_percent": 11, "third": "Zr", "third_percent": 23, "fourth": null, "fourth_percent": 0, "nitrogen": 0}, "nominal_atomic_percent": {"O": 65.4, "Si": 22.84, "Zn": 3.81, "Zr": 7.96}, "method": "One cell of this glass, which learned potentials quenched from the melt and DFT then relaxed. One cell's values scatter about the glass's. Springs kept the hot anions from pairing. So fast a quench leaves more disorder than a real glass has, and the composition may really crystallise or unmix. VASP then calculated the cells in r²SCAN+rVV10 at one k-point, without spin. A cell counts as relaxed if no force is over 0.15 eV/Å. A learned potential proposes how the ions follow a strain or a field, and directions in which it slides are pinned. That can leave one cell's modulus a fifth too high. The moduli are Voigt's averages, an upper bound. Neighbours are counted within 1.32 times the cation's usual distance to its three nearest anions, and their means are over the cations. The mean bond length averages each kind of bond's median. The formation energy is from the elements' crystals and molecules, whose runs had their own cutoff and k-meshes, with no correction. The electrons' responses are plain r²SCAN's. The spectrum is of independent electrons on a finer mesh, with the empty bands raised by HSE06's shift. Tauc's line is fitted where α is 30,000 to 200,000 per cm, and no gap is given where it ends well below the cells' lowest transitions. The index is at 633 nm, from ε∞ in a finite field, with that spectrum's dispersion.", "check_against_measurements": {"summary": "Against measurements on dense films and bulk glasses of oxides and oxynitrides, this method's mean error, and its root-mean-square error in a change, were: density 1% low and 5% (45 cases); Young's modulus 18% low and 21% (29 cases); index 1% high and 3% (34 cases); dielectric constant κ 3% low and 37% (76 cases); Tauc gap 13% low and 23% (31 cases, and 1 with no value). Over amorphous materials of all sorts, they were 1% high and 2% for 50 bond lengths, and 1% high and 13% for 53 coordination numbers. No formation energy or thermal conductivity was compared.", "properties": {"density": {"bar": "met", "least_change_taken_as_resolved": "12%"}, "Young's modulus": {"bar": "missed, with an error in a change of 21% (23% among films), against a bar of 11% and 64% for predicting no change", "least_change_taken_as_resolved": "26%"}, "refractive index": {"bar": "missed, with an error in a change of 4.1% among films, against a bar of 3.5% and 19% for predicting no change", "least_change_taken_as_resolved": "7%"}, "dielectric constant κ": {"bar": "missed, with an error in a change of 37% (45% among films), against a bar of 15% and 90% for predicting no change", "least_change_taken_as_resolved": "57%"}, "Tauc gap": {"bar": "missed, with an error in a change of 23%, against a bar of 9% and 39% for predicting no change", "least_change_taken_as_resolved": "26%"}, "mean bond length": {"bar": "missed, with an error in a change of 2.7% among films, against a bar of 2% and 22% for predicting no change", "least_change_taken_as_resolved": "4%"}, "mean coordination number": {"bar": "missed, with an error in a change of 13% (15% among films), against a bar of 10% and 69% for predicting no change", "least_change_taken_as_resolved": "17%"}}}, "atoms_in_the_cell": {"O": 66, "Si": 23, "Zn": 4, "Zr": 8}, "density_g_per_cm3": 3.213, "youngs_modulus_gpa": 80.739, "mean_coordination": 4.514, "mean_bond_length_angstrom": 1.821, "formation_energy_ev_per_atom": -2.995, "bulk_modulus_gpa": 59.741, "shear_modulus_gpa": 31.668, "failures": [], "structure_from_the_learned_potential": {"cubic_cell_side_angstrom": 11.157, "positions_angstrom": {"O": [[6.423, 8.136, 1.866], [4.839, 1.035, 1.791], [2.66, 4.923, 2.883], [9.096, 6.581, 5.947], [0.441, 1.003, 10.119], [7.636, 9.576, 0.122], [3.189, 0.734, 10.783], [10.92, 3.097, 5.169], [10.406, 9.659, 10.022], [7.801, 4.633, 1.426], [9.64, 0.152, 0.705], [1.598, 3.957, 0.074], [2.251, 8.913, 3.575], [2.525, 9.09, 0.906], [0.244, 8.323, 1.824], [10.09, 3.597, 10.85], [4.862, 2.987, 5.067], [0.029, 7.811, 8.525], [3.626, 9.663, 5.892], [0.129, 0.486, 4.792], [3.399, 4.413, 9.448], [4.36, 5.495, 4.743], [9.064, 9.499, 2.429], [4.074, 3.114, 0.418], [7.323, 4.577, 4.187], [4.261, 7.126, 2.758], [5.693, 1.185, 10.464], [7.975, 5.306, 9.16], [2.334, 3.794, 5.398], [4.799, 9.496, 3.569], [4.225, 4.502, 7.093], [10.013, 7.525, 3.806], [8.686, 7.888, 8.926], [3.592, 5.735, 0.511], [6.51, 1.464, 6.98], [1.195, 2.843, 8.274], [11.023, 4.435, 2.048], [1.546, 5.931, 7.45], [6.934, 7.107, 10.497], [7.32, 0.216, 1.948], [2.435, 8.337, 7.731], [10.799, 5.909, 11.072], [7.096, 10.599, 8.424], [9.278, 0.799, 9.395], [0.361, 7.888, 6.006], [6.806, 2.603, 2.815], [10.252, 4.232, 7.83], [4.976, 8.748, 10.972], [4.126, 10.202, 8.523], [5.921, 3.731, 8.937], [6.615, 6.884, 7.55], [1.322, 2.157, 3.088], [9.727, 9.879, 7.454], [6.114, 0.744, 4.245], [8.306, 2.683, 8.449], [10.472, 1.303, 7.1], [6.407, 7.464, 4.405], [8.714, 1.469, 5.391], [2.77, 0.201, 4.158], [7.189, 4.267, 6.679], [9.009, 7.176, 1.342], [0.966, 10.796, 2.352], [0.218, 5.529, 4.959], [5.368, 4.787, 2.415], [3.985, 2.073, 8.296], [1.886, 10.933, 7.556]], "Si": [[5.535, 8.088, 3.217], [9.967, 8.832, 8.699], [1.496, 9.273, 2.15], [8.415, 10.436, 1.289], [1.317, 0.658, 3.566], [4.368, 3.652, 8.443], [6.193, 1.063, 2.683], [4.443, 1.557, 0.289], [7.374, 3.971, 8.261], [1.125, 7.451, 7.414], [3.029, 9.789, 7.394], [10.509, 6.869, 5.173], [9.875, 8.104, 2.325], [6.491, 8.444, 0.272], [10.321, 1.669, 5.506], [10.319, 0.07, 10.402], [0.13, 4.463, 0.46], [6.858, 4.234, 2.652], [4.113, 5.526, 3.114], [7.438, 6.891, 8.901], [3.166, 4.36, 11.04], [3.894, 4.157, 5.563], [3.386, 9.859, 4.305]], "Zn": [[3.606, 7.517, 0.757], [0.204, 10.657, 6.792], [3.608, 10.064, 10.731], [2.151, 1.304, 9.042]], "Zr": [[6.732, 2.441, 5.172], [1.014, 4.055, 3.621], [8.834, 5.672, 0.115], [7.217, 6.131, 5.68], [5.479, 0.572, 8.587], [10.425, 2.65, 9.05], [0.77, 4.229, 6.863], [8.373, 0.625, 7.563]]}}, "structure_relaxed_by_dft": {"cubic_cell_side_angstrom": 11.165, "positions_angstrom": {"O": [[6.435, 8.142, 1.865], [4.832, 1.017, 1.795], [2.658, 4.933, 2.882], [9.092, 6.578, 5.954], [0.447, 1.0, 10.131], [7.65, 9.585, 0.121], [3.205, 0.73, 10.775], [10.937, 3.097, 5.181], [10.402, 9.665, 10.05], [7.815, 4.635, 1.435], [9.632, 0.174, 0.708], [1.604, 3.969, 0.087], [2.256, 8.926, 3.576], [2.541, 9.1, 0.906], [0.252, 8.319, 1.826], [10.104, 3.595, 10.864], [4.862, 2.993, 5.068], [0.052, 7.834, 8.541], [3.638, 9.681, 5.884], [0.13, 0.486, 4.784], [3.399, 4.403, 9.464], [4.363, 5.505, 4.748], [9.082, 9.506, 2.427], [4.071, 3.11, 0.436], [7.326, 4.565, 4.195], [4.266, 7.137, 2.759], [5.713, 1.211, 10.479], [7.965, 5.299, 9.164], [2.33, 3.811, 5.398], [4.81, 9.517, 3.557], [4.221, 4.508, 7.099], [10.019, 7.534, 3.813], [8.715, 7.863, 8.95], [3.615, 5.739, 0.515], [6.518, 1.473, 6.993], [1.191, 2.842, 8.283], [11.017, 4.469, 2.048], [1.54, 5.93, 7.459], [6.948, 7.111, 10.509], [7.315, 0.2, 1.966], [2.443, 8.346, 7.712], [10.81, 5.916, 11.051], [7.099, 10.617, 8.448], [9.297, 0.797, 9.396], [0.35, 7.891, 6.015], [6.796, 2.599, 2.801], [10.25, 4.245, 7.848], [4.989, 8.754, 10.972], [4.134, 10.216, 8.522], [5.92, 3.718, 8.939], [6.623, 6.891, 7.558], [1.304, 2.17, 3.082], [9.725, 9.881, 7.478], [6.112, 0.747, 4.256], [8.315, 2.677, 8.461], [10.48, 1.295, 7.098], [6.411, 7.466, 4.404], [8.718, 1.475, 5.387], [2.772, 0.213, 4.146], [7.191, 4.264, 6.686], [9.022, 7.174, 1.346], [0.968, 10.804, 2.342], [0.208, 5.529, 4.968], [5.373, 4.796, 2.422], [3.976, 2.072, 8.293], [1.891, 10.945, 7.547]], "Si": [[5.541, 8.1, 3.214], [9.979, 8.832, 8.723], [1.502, 9.278, 2.146], [8.42, 10.447, 1.295], [1.312, 0.663, 3.558], [4.363, 3.652, 8.447], [6.187, 1.056, 2.689], [4.45, 1.555, 0.294], [7.376, 3.965, 8.269], [1.13, 7.456, 7.416], [3.039, 9.801, 7.387], [10.506, 6.873, 5.18], [9.889, 8.108, 2.327], [6.505, 8.451, 0.272], [10.331, 1.665, 5.5], [10.328, 0.073, 10.421], [0.133, 4.473, 0.458], [6.861, 4.231, 2.656], [4.116, 5.537, 3.114], [7.446, 6.891, 8.912], [3.176, 4.361, 11.06], [3.895, 4.165, 5.567], [3.395, 9.88, 4.296]], "Zn": [[3.617, 7.524, 0.749], [0.199, 10.652, 6.814], [3.617, 10.062, 10.724], [2.156, 1.306, 9.05]], "Zr": [[6.737, 2.443, 5.18], [1.006, 4.07, 3.621], [8.843, 5.677, 0.115], [7.207, 6.134, 5.688], [5.484, 0.591, 8.603], [10.431, 2.652, 9.065], [0.763, 4.225, 6.871], [8.379, 0.622, 7.571]]}}, "run_times": ["melt and quench on the learned potential PET-MAD-S 1.6 (with VASP's single points, to correct its pressure), 6 runs (99 to 101 atoms): 6,332 to 6,980 s each on 4 vCPUs (AMD EPYC).", "r²SCAN+rVV10 relaxation in VASP, 6 runs (99 to 101 atoms): 484 to 3,423 s each on 16 vCPUs (AMD EPYC).", "r²SCAN response to a field in VASP, 4 runs (99 to 101 atoms): 1,276 to 2,604 s each on 16 vCPUs (AMD EPYC, Intel Xeon).", "r²SCAN+rVV10 force constants in VASP, 4 runs (99 to 101 atoms): 901 to 1,151 s each on 16 vCPUs (AMD EPYC, Intel Xeon).", "r²SCAN+rVV10 elastic constants in VASP, 6 runs (99 to 101 atoms): 1,491 to 2,845 s each on 16 vCPUs (AMD EPYC, Intel Xeon).", "HSE06 levels in VASP, 4 runs (99 to 101 atoms): 169 to 334 s each on 16 vCPUs (AMD EPYC, Intel Xeon).", "r²SCAN optical spectrum in VASP, 4 runs (99 to 101 atoms): 429 to 939 s each on 16 vCPUs (AMD EPYC, Intel Xeon).", "r²SCAN response to a field in VASP (again, by damped steps, as the Born charges had missed their sum rule), 2 runs (99 to 101 atoms): 1,734 to 1,912 s each on 16 vCPUs (Intel Xeon)."]}